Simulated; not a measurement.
{"formula": "C18H16O6", "space_group": "P-1", "property": "refractive index and optical absorption", "method": {"name": "r²SCAN+rVV10 by independent particles, moved to HSE06's gap, without excitons, local fields, phonons or spin–orbit coupling", "program": "dft", "known_error": "In our tests on three crystals of molecules or rare-gas atoms the refractive index was 6 to 9% too high, partly because their relaxed cells are denser than the measured ones."}, "notes": ["Local fields, which are strong in a molecule or a molecular ion, would lower the index most along its bonds, and can halve the birefringence, though they hardly changed a carbonate's.", "The onsets rest on HSE06's gap, which is too narrow in such crystals, and leave out excitons, which lower a real edge and so take back much of that error, or reverse it. In our two tests, that gap lay 0.3 and 0.4 eV above the measured edge of absorption."], "caution": "The crystal's structure or ground state is in some doubt; see the notes after the results.", "structure": {"cell": {"a": 4.586, "b": 8.363, "c": 9.593, "alpha": 94.07, "beta": 90.09, "gamma": 98.44}, "sites": [["C", "2i", 0.0099, 0.3216, 0.2291], ["C", "2i", 0.0492, 0.485, 0.286], ["C", "2i", 0.107, 0.4051, 0.7706], ["C", "2i", 0.1658, 0.0637, 0.2276], ["C", "2i", 0.1836, 0.7262, 0.882], ["C", "2i", 0.3022, 0.4535, 0.8825], ["C", "2i", 0.3091, 0.6853, 0.4449], ["C", "2i", 0.3404, 0.6144, 0.9386], ["C", "2i", 0.461, 0.3321, 0.9411], ["H", "2i", 0.0547, 1.0057, 0.7673], ["H", "2i", 0.078, 0.2796, 0.7309], ["H", "2i", 0.1096, 0.7289, 0.4848], ["H", "2i", 0.2355, 0.066, 0.1189], ["H", "2i", 0.2161, 0.8497, 0.9276], ["H", "2i", 0.3234, 0.0096, 0.2868], ["H", "2i", 0.4038, 0.7595, 0.362], ["H", "2i", 0.4684, 0.6869, 0.5291], ["O", "2i", 0.1737, 0.2247, 0.2901], ["O", "2i", 0.2443, 0.5196, 0.3922], ["O", "2i", 0.4292, 0.1906, 0.8908]], "relaxed_in": "r²SCAN+rVV10", "starting_structure": "a measured one from the Crystallography Open Database"}, "values": {"refractive_index_at_long_wavelengths": 1.89, "electronic_permittivity": 3.57, "refractive_index_at_589_nm": 2.04, "refractive_index_at_589_nm_by_polarisation": {"at 45° from a": 1.52, "at 16° from b": 2.21, "at 44° from c": 2.29}, "birefringence_at_long_wavelengths": 0.6, "birefringence_at_589_nm": 0.767, "abbe_number": null, "onset_of_direct_absorption_at_1_per_μm_eV": 2.96, "onset_above_band_gap_eV": 0.84, "onset_of_direct_absorption_at_10_per_μm_eV": 3.02, "direct_absorption_at_589_nm_per_μm": 0, "efficiency_of_an_ideal_solar_cell_0.5_μm_thick_by_direct_absorption_percent": 5.5}, "ground_state": {"method": "r²SCAN+rVV10", "program": "dft", "energy_above_hull_meV_per_atom": 246, "magnetic_order": "none"}, "notes_on_the_results": {"notes": ["Every transition is moved up by 0.71 eV, which makes the least direct gap 2.48 eV, as in HSE06. The band gap in HSE06 is 2.12 eV, and without phonons nothing is absorbed between the two.", "The transition across r²SCAN+rVV10's least direct gap, at Γ, is forbidden or nearly so: its Kane energy 2|p|²/m is under 0.01 eV. The first transition at that point whose mean Kane energy is 1 eV or more lies 1.79 eV higher.", "Direct absorption that is under 1 per μm, but can still matter in a thick piece, begins at the least direct gap of 2.48 eV.", "Some polarisation reaches 1 per μm at 2.52 eV, and each has done so by 3.72 eV. But they don't all reach it at once until 5.11 eV.", "Up to 9 eV, the mean ε₂, smoothed by 0.1 eV, has 6 peaks, of which the lowest in energy and the most prominent are 4.7 at 3.1 eV, 6.6 at 3.8 eV, 2.6 at 5.1 eV and 1.9 at 5.9 eV.", "The mean index rises by 0.1863 from 656 to 486 nm, for an Abbe number of 5.6, which doesn't count, since the crystal absorbs at or near those wavelengths.", "Sunlight (AM1.5G) offers 12.1 mA/cm² above the band gap of 2.12 eV, of which a film 500 nm thick on a mirror, with no reflection at its front, absorbs 3.3 by direct transitions. With only the radiative loss of a perfect absorber with that gap, a film's efficiency would be 5.5%. With so indirect a gap a real film also absorbs with a phonon's help, as silicon does, and could be far more efficient.", "The remaining notes are on the crystal's structure and ground state.", "Its volume ends 5% smaller than in the measured structure from which it began. The calculation leaves out thermal and zero-point expansion.", "In our tests on crystals of molecules, so narrow a gap in r²SCAN+rVV10 was typically 25 to 40% narrower than HSE06's, which may itself be too narrow."]}, "run_times": {"this_property": ["HSE06 single point with band energies (40 atoms, 48 k-points, bands at 5 k-points): 38 s on 32 vCPUs (Intel Xeon).", "r²SCAN+rVV10 single point with independent-particle optics (40 atoms, 48 k-points, 154 bands, k·p interpolation between the k-points): 30 s on 16 vCPUs (Intel Xeon).", "r²SCAN+rVV10 single point with independent-particle optics (40 atoms, 48 k-points, 1 k-point for the optics, 51 empty bands): 14 s on 16 vCPUs (AMD EPYC).", "Together these used 32 vCPU-minutes."]}}